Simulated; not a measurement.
{"step": "Al(N(CH3)2)* → Al* + N(CH3)2*", "face": "NiAl(100)", "about": "Part of a network of reactions for the thermal atomic layer deposition of NiAl on itself. The slab was cut from the crystal at rev-vdW-DF2's lattice (a = 2.881 Å), and is 8.6 Å thick, with its lowest 57% of atoms held and Al outermost. In rev-vdW-DF2 its surface energy is 26% above that of the lowest face that was tried, (110), at chemical potentials midway between those of the film's equilibria with its two neighbouring solids. In rev-vdW-DF2's tests of this slab with Cl, CO and an adatom, a finer k-mesh than the energies' moved an energy of adsorption by up to 0.02 eV (1.4%), a wider cell (where the site was the same) by 0.007 eV (0.4%), and more held layers by 0.03 eV (1.9%), where the percentages are of those energies' mean size.", "method": "Plane-wave PAW DFT in our DFT code. rev-vdW-DF2 made the structures and vibrations, from starts that learned potentials proposed, and r²SCAN+rVV10, optB88-vdW and RPBE are single points on those structures. optB88-vdW is close kin to rev-vdW-DF2, so their agreement shows little, and RPBE has no dispersion, so it binds large fragments too weakly. A star marks what is adsorbed. Each fragment is alone in its cell on a clean face, where a film that grows is crowded and rough. Energies are electronic, with no zero-point energy unless they say so. The slab is Al48Ni36, with its lowest 48 atoms held, in a cell of 1.00 nm² by 25 Å, with a dipole correction. Its k-mesh is 2×2 shifted for structures and 3×3 shifted for energies, which are extrapolated from a Gaussian smearing of 0.2 eV. Each energy had a search for lower electronic states. rev-vdW-DF2's also tested for a magnet, and the other methods have spin only where it found one. Wavenumbers are with the slab held still, so by the reduced mass the stretch of a bond to one of its atoms is too low, by up to about half where that atom is much the lighter. Reactants and products are each at their lowest found, and apart, from runs that aren't among those timed here. Atoms count as bonded within 1.22 times the sum of their covalent radii plus 0.1 Å, and hollows of different stacking aren't told apart.", "search": "The learned potential PET-MAD began 18 scans and 40 guesses with the bonds half made, and refined the lowest, which it also tried at 24 other places. Another learned potential climbed from 32 copies of the lowest tops. DFT tried 1 of the lowest paths, and a lower one may exist. Moves between sites and conformers are taken to be faster than the step. One calculator jumped between all these structures, which is the likely cause of any warning on its trajectory's energy.", "known_errors": ["Against 15 barriers of small molecules on Ru, Rh, Ir and NiAl, derived from measurements (three are those of functionals that match molecular beams, one of them RPBE), the mean absolute error was 0.41 eV (46% of the mean size) in rev-vdW-DF2, 0.50 (55%) in r²SCAN+rVV10, 0.35 (39%) in optB88-vdW and 0.16 (18%) in RPBE. On average rev-vdW-DF2 put the 7 from the gas 0.56 eV (77%) too low, the 5 splittings on the surface 0.29 eV (31%) too low and the 3 recombinations 0.28 eV (22%) too high. In rev-vdW-DF2, 29 differences between them of over 0.2 eV (0.87 on average) were 58% off, and 86% had the right sign. So rev-vdW-DF2 missed our pass mark (0.2 eV and 25%, with differences under 50% off and 85% right in sign). RPBE met it. Trends between faces are barely tested. No measured case had a halogen, a precursor or a large ligand, or was on Mo or a silicide.", "In all 26 whole reactions that were checked against tabulated enthalpies (of metal halides, carbonyls and RuO₄), all four methods put the way from the gaseous precursor to the film too far uphill, by a mean 1.6 to 1.9 eV a molecule (47% to 57% of the mean size). Their spread doesn't show this error, and how it's shared among the steps is unknown.", "A random 162 steps were searched again on PET-MAD alone, about three times as hard and from another seed. In rev-vdW-DF2 its top was over 0.1 eV lower (about 14% of a typical barrier) in 24, and that much higher in 11. Only 10 of the lower ones were converged saddles that lead to the products, and those were at most 0.5 eV lower.", "As a test of the program alone, VASP made r²SCAN+rVV10 single points on the same structures for 1099 steps of smaller fragments without spin. Its barriers differed from our DFT code's by a mean 0.004 eV (0.6% of their mean size), and by at most 0.03."], "outcome": "The top is a saddle that was converged on DFT's forces, with a negative curvature along its mode. DFT relaxations from its two sides gave the structures before and after it. Those could stop at 0.05 eV/Å, so either may be a shelf and no true minimum.", "top_above_the_reactants_eV": {"rev-vdW-DF2": 0.8, "r²SCAN+rVV10": 0.95, "optB88-vdW": 0.78, "RPBE": 0.76, "range": "0.19 eV, 23% of their mean size (0.17 eV without RPBE)"}, "reaction_energy_eV": {"rev-vdW-DF2": -0.43, "r²SCAN+rVV10": -0.45, "optB88-vdW": -0.45, "RPBE": -0.48, "range": "0.05 eV, 11% of their mean size (0.02 eV without RPBE)", "signs": "agree"}, "rates": {"about": "By transition-state theory, at kT/h over the highest in free energy of the top and the two sides, with no tunnelling, diffusion or count of equivalent paths. Where two fragments meet, a constant is per site, and is to be multiplied by both coverages. The adsorbate's atoms vibrate harmonically on a rigid slab, with imaginary modes and those under 50 cm⁻¹ raised to that, which understates the entropy of what is loosely bound.", "°C": [200, 300, 400], "forward": {"rev-vdW-DF2_zero_point_change_to_the_top_eV": -0.06, "rev-vdW-DF2_prefactor_over_the_top_at_300_°C_per_s": "1.8e+13", "log10_rate_constant_per_s": {"rev-vdW-DF2": [5.4, 6.8, 7.8], "r²SCAN+rVV10": [3.7, 5.5, 6.7], "optB88-vdW": [5.6, 7.0, 7.9], "RPBE": [5.7, 7.1, 8.0], "range": [2.0, 1.6, 1.3], "range_without_RPBE": [1.9, 1.5, 1.2]}}, "backward": {"rev-vdW-DF2_zero_point_change_to_the_top_eV": -0.05, "rev-vdW-DF2_prefactor_over_the_top_at_300_°C_per_s": "1.7e+13", "log10_rate_constant_per_s": {"rev-vdW-DF2": [0.6, 2.9, 4.5], "r²SCAN+rVV10": [-1.2, 1.4, 3.2], "optB88-vdW": [0.6, 2.9, 4.4], "RPBE": [0.5, 2.7, 4.3], "range": [1.8, 1.5, 1.3], "range_without_RPBE": [1.8, 1.5, 1.3]}}}, "in_rev-vdW-DF2": {"apart": {"Al(N(CH3)2)*": "Al to 4 Al; N to 1 Al", "Al*": "Al to 4 Al", "N(CH3)2*": "N to 2 Al"}, "along_the_path": {"before": {"eV_against_the_top_on_the_structures_mesh": -0.81, "parting_Al1–N6_Å": 1.99, "bonded": "Al to 4 Al; N to 1 Al"}, "top": {"eV_against_the_top_on_the_structures_mesh": 0.0, "parting_Al1–N6_Å": 2.94, "bonded": "Al to 4 Al; N to 1 Al"}, "after": {"eV_against_the_top_on_the_structures_mesh": -0.81, "parting_Al1–N6_Å": 3.69, "bonded": "Al to 4 Al; N to 2 Al"}}, "at_the_top": {"bonds_to_the_slab_Å": {"Al1–Al(s)": [2.6, 2.62, 2.66, 2.82], "N6–Al(s)": [1.91]}, "own_bonds_Å": {"C2–N6": 1.46, "N6–C7": 1.46}, "bader_charge_e": -0.73, "bader_charges_e": {"Al1": 0.1, "C2": 0.32, "N6": -1.38, "C7": 0.32}, "work_function_eV": {"clean": 4.22, "with_it": 3.96}, "largest_move_of_a_slab_atom_Å": 0.21, "wavenumbers_cm-1": "189i 86 97 130 169 185 197 214 248 269 284 482 920 1025 1057 1102 1115 1203 1376 1388 1397 1408 1426 1446 2842 2847 2890 2897 2903 2964", "structure_Å": "Al1 0.00 0.00 1.77; C2 1.29 -3.35 2.76; H3 1.42 -2.71 3.66; H4 1.20 -4.40 3.09; H5 2.24 -3.27 2.18; N6 0.15 -2.93 1.97; C7 -1.04 -2.93 2.83; H8 -0.93 -2.22 3.68; H9 -1.21 -3.94 3.25; H10 -1.94 -2.63 2.27; Al(s) -1.96 -0.60 0.07; Al(s) 0.37 -2.30 0.18; Al(s) 2.04 0.14 0.13; Al(s) -0.38 1.87 0.00"}}, "run_times": ["a search for a fragment's poses with the learned potential PET-MAD (94 atoms): 386 s on 16 vCPUs (Intel Xeon).", "a search for a step's saddles with the learned potential PET-MAD (94 atoms): 799 s on 16 vCPUs (Intel Xeon).", "rev-vdW-DF2 search for a saddle and its ends in our DFT code, with the learned potential PET-MAD choosing the steps (94 atoms): 276 s on 16 vCPUs (AMD EPYC).", "rev-vdW-DF2 relaxation of a slab in our DFT code (84 atoms): 53 s on 16 vCPUs (Intel Xeon).", "rev-vdW-DF2 single point on a slab in our DFT code, with a search for lower electronic states, 3 runs (84 to 94 atoms): 25 to 516 s each on 16 vCPUs (AMD EPYC, Intel Xeon).", "r²SCAN+rVV10 single point on a slab in our DFT code, with a search for lower electronic states, 2 runs (84 to 94 atoms): 214 to 225 s each on 16 vCPUs (Intel Xeon).", "optB88-vdW single point on a slab in our DFT code, with a search for lower electronic states, 2 runs (84 to 94 atoms): 37 to 47 s each on 16 vCPUs (AMD EPYC).", "RPBE single point on a slab in our DFT code, with a search for lower electronic states, 2 runs (84 to 94 atoms): 58 to 98 s each on 16 vCPUs (Intel Xeon).", "searches for saddles and their ends with a learned potential, and not DFT (94 atoms): 23 s on one shared H100.", "rev-vdW-DF2 force constants of an adsorbate by finite differences in our DFT code, 2 runs (94 atoms): 441 to 450 s each on 16 vCPUs (AMD EPYC)."]}